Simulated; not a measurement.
{"formula": "La2Rh3Au", "space_group": "R-3m", "property": "relaxed structure and formation energy", "method": {"name": "r²SCAN", "program": "our DFT code", "known_error": "On alloys and other crystals with few anions or none in our tests, it missed measured formation enthalpies by 0.05 eV per atom and volumes by 1.5% on average. Its competing phases and elements may have used any of our builds. Put on one zero, their energies agreed within 0.13 meV per atom in nine of ten, but about one magnetic run in fifty ended in another state."}, "notes": ["A learned potential took the relaxation's first steps, and DFT finished it. No distortion of lower symmetry was looked for, except any that an order of spins or orbitals brings, so the crystal may be unstable against one.", "The values with spin–orbit coupling rest on a further run, with no atom moved. All the others leave it out. In our tests on six compounds, our DFT code and VASP differed by 0.01 eV per atom on average in the coupling's effect on the formation energy.", "The hull is built from a list of measured and predicted phases of these elements, in the same method. Most of those were relaxed by a learned potential and then loosely by DFT, which in a few left the potential's cell as it was.", "In our tests the cohesive energies of 22 transition metals missed by 0.4 eV per atom on average, and a compound carries its elements' errors in proportion.", "The states at the Fermi level are averaged over about 0.1 eV.", "The formation energy is relative to double hcp La, fcc Rh and fcc Au.", "Our list of phases has no other structure of this formula, so none was compared."], "values": {"formation_energy_eV_per_atom": -0.722, "energy_above_hull_meV_per_atom": 47, "cohesive_energy_eV_per_atom": 5.32, "band_gap_eV": 0.0, "states_at_fermi_level_per_eV_per_atom": 0.65, "unenhanced_sommerfeld_coefficient_mJ_per_K2_per_mol_of_atoms": 1.53, "density_g_per_cm3": 11.16, "volume_Å3_per_atom": 19.44, "magnetic_order": "none", "formation_energy_with_spin_orbit_eV_per_atom": -0.736, "band_gap_with_spin_orbit_eV": 0.0, "states_at_fermi_level_with_spin_orbit_per_eV_per_atom": 0.63, "dimensions_of_bonding": 3, "is_polar": false, "nearest_neighbours_Å": {"Rh–Au": 2.72, "La–Rh": 3.19}, "neighbours": {"La": "9 Rh (3 at 3.19 and 6 at 3.21 Å), 3 Au at 3.24 Å and 4 La (1 at 3.27 and 3 at 3.39 Å)", "Rh": "2 Au at 2.72 Å, 4 Rh at 2.77 Å and 6 La (2 at 3.19 and 4 at 3.21 Å) [icosahedron]", "Au": "6 Rh at 2.72 Å and 6 La at 3.24 Å [icosahedron]"}, "lowest_mixture_of_other_formulas": [{"formula": "LaRh2", "space_group": "Fd-3m", "share_of_atoms": 0.75, "formation_energy_eV_per_atom": -0.731, "structure_is_from": "the Materials Project"}, {"formula": "LaAu2", "space_group": "Imma", "share_of_atoms": 0.25, "formation_energy_eV_per_atom": -0.883, "structure_is_from": "the Materials Project"}], "energy_above_that_mixture_meV_per_atom": 47}, "structure": {"cell": {"a": 5.534, "c": 13.192}, "sites": [["La", "6c", 0, 0, 0.3759], ["Rh", "9d", 0.5, 0, 0.5], ["Au", "3a", 0, 0, 0]], "relaxed_in": "r²SCAN", "before_relaxation": {"source": "a calculated one from the Alexandria database", "space_group": "R-3m", "cell": {"a": 5.571, "c": 13.282}, "sites": [["La", "6c", 0, 0, 0.3758], ["Rh", "9d", 0.5, 0, 0.5], ["Au", "3a", 0, 0, 0]]}}, "notes_on_the_results": {"notes": ["No lower state came from starting with parallel or opposed spins."]}, "run_times": {"relaxation_and_ground_state": ["The learned potential PET-MAD, first guess at the structure, which DFT may not use (6 atoms): 15 s on 4 vCPUs (AMD EPYC).", "Our DFT code, r²SCAN single point, 10 runs: from 6 s (6 atoms, 7×7×7 k-mesh, light settings) to 28 s (12 atoms, 200 k-points, spin-polarised, light settings) on 4 vCPUs, summing to 2.3 min.", "Our DFT code, r²SCAN single point, 3 runs (12 atoms, spin-polarised, light settings): from 16 s to 18 s (both of those: 200 k-points) on 16 vCPUs (AMD EPYC), summing to 51 s.", "Our DFT code, r²SCAN relaxation (6 atoms, 7×7×7 k-mesh, 6 steps): 18 s on 4 vCPUs (AMD EPYC).", "Our DFT code, r²SCAN single point with band energies (6 atoms, 7×7×7 k-mesh, bands at 189 k-points): 16 s on 4 vCPUs (Intel Xeon).", "Our DFT code, r²SCAN single point with density of states (6 atoms, 243 k-points, 1,944-point k-mesh for the density of states): 12 s on 4 vCPUs (Intel Xeon).", "Our DFT code, r²SCAN+SOC single point with density of states (6 atoms, 243 k-points, 1,944-point k-mesh for the density of states): 22 s on 16 vCPUs (AMD EPYC).", "Together these used 33 vCPU-minutes."]}}